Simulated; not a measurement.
{"material": "amorphous Hf₆₈Ti₁₇Si₁₅ oxide", "family": "amorphous high-κ oxides", "design": {"base": "Hf", "second": "Ti", "second_percent": 17, "third": "Si", "third_percent": 15, "fourth": null, "fourth_percent": 0, "nitrogen": 0}, "nominal_atomic_percent": {"Hf": 22.67, "O": 66.67, "Si": 5.0, "Ti": 5.67}, "method": "One cell of this glass, which learned potentials quenched from the melt and DFT then relaxed. One cell's values scatter about the glass's. Springs kept the hot anions from pairing. So fast a quench leaves more disorder than a real glass has, and the composition may really crystallise or unmix. VASP then calculated the cells in r²SCAN+rVV10 at one k-point, without spin. A cell counts as relaxed if no force is over 0.15 eV/Å. A learned potential proposes how the ions follow a strain or a field, and directions in which it slides are pinned. That can leave one cell's modulus a fifth too high. The moduli are Voigt's averages, an upper bound. Neighbours are counted within 1.32 times the cation's usual distance to its three nearest anions, and their means are over the cations. The mean bond length averages each kind of bond's median. The formation energy is from the elements' crystals and molecules, whose runs had their own cutoff and k-meshes, with no correction. The electrons' responses are plain r²SCAN's. The spectrum is of independent electrons on a finer mesh, with the empty bands raised by HSE06's shift. Tauc's line is fitted where α is 30,000 to 200,000 per cm, and no gap is given where it ends well below the cells' lowest transitions. The index is at 633 nm, from ε∞ in a finite field, with that spectrum's dispersion.", "check_against_measurements": {"summary": "Against measurements on dense films and bulk glasses of oxides and oxynitrides, this method's mean error, and its root-mean-square error in a change, were: density 1% low and 5% (45 cases); Young's modulus 18% low and 21% (29 cases); index 1% high and 3% (34 cases); dielectric constant κ 3% low and 37% (76 cases); Tauc gap 13% low and 23% (31 cases, and 1 with no value). Over amorphous materials of all sorts, they were 1% high and 2% for 50 bond lengths, and 1% high and 13% for 53 coordination numbers. No formation energy or thermal conductivity was compared.", "properties": {"density": {"bar": "met", "least_change_taken_as_resolved": "12%"}, "Young's modulus": {"bar": "missed, with an error in a change of 21% (23% among films), against a bar of 11% and 64% for predicting no change", "least_change_taken_as_resolved": "26%"}, "refractive index": {"bar": "missed, with an error in a change of 4.1% among films, against a bar of 3.5% and 19% for predicting no change", "least_change_taken_as_resolved": "7%"}, "dielectric constant κ": {"bar": "missed, with an error in a change of 37% (45% among films), against a bar of 15% and 90% for predicting no change", "least_change_taken_as_resolved": "57%"}, "Tauc gap": {"bar": "missed, with an error in a change of 23%, against a bar of 9% and 39% for predicting no change", "least_change_taken_as_resolved": "26%"}, "mean bond length": {"bar": "missed, with an error in a change of 2.7% among films, against a bar of 2% and 22% for predicting no change", "least_change_taken_as_resolved": "4%"}, "mean coordination number": {"bar": "missed, with an error in a change of 13% (15% among films), against a bar of 10% and 69% for predicting no change", "least_change_taken_as_resolved": "17%"}}}, "atoms_in_the_cell": {"Hf": 23, "O": 68, "Si": 5, "Ti": 6}, "density_g_per_cm3": 7.452, "youngs_modulus_gpa": 139.237, "mean_coordination": 6.059, "mean_bond_length_angstrom": 2.045, "formation_energy_ev_per_atom": -3.534, "bulk_modulus_gpa": 105.471, "shear_modulus_gpa": 54.39, "failures": [], "structure_from_the_learned_potential": {"cubic_cell_side_angstrom": 10.794, "positions_angstrom": {"Hf": [[8.804, 1.663, 5.033], [5.018, 8.443, 8.518], [5.729, 1.391, 3.494], [9.344, 8.272, 7.112], [1.394, 4.821, 9.981], [8.028, 4.553, 4.388], [5.11, 5.328, 10.574], [0.19, 5.323, 6.541], [5.196, 8.525, 1.161], [1.88, 7.707, 1.251], [0.694, 9.841, 4.608], [8.33, 9.313, 3.598], [5.989, 7.077, 5.872], [10.523, 4.175, 2.241], [1.131, 1.579, 7.293], [3.25, 0.151, 1.937], [8.958, 1.171, 0.518], [2.782, 7.676, 6.196], [6.414, 10.299, 6.227], [4.662, 5.948, 3.1], [2.909, 3.304, 2.152], [2.678, 3.714, 5.351], [1.042, 8.717, 8.855]], "O": [[0.951, 3.444, 6.481], [10.064, 1.117, 9.555], [0.771, 7.485, 7.114], [9.494, 3.11, 3.84], [9.648, 2.821, 1.109], [8.103, 6.773, 0.17], [4.9, 2.454, 1.879], [2.933, 8.506, 8.253], [9.871, 7.716, 9.021], [4.864, 8.828, 6.396], [1.454, 7.829, 4.535], [10.143, 5.615, 4.574], [0.82, 6.272, 2.31], [2.362, 9.718, 5.979], [2.367, 10.263, 3.529], [2.067, 5.615, 5.845], [4.304, 6.568, 7.342], [1.774, 6.851, 10.3], [4.989, 0.535, 5.218], [7.573, 1.187, 6.722], [5.518, 10.583, 8.126], [4.242, 6.967, 4.782], [0.11, 5.212, 8.53], [7.282, 0.233, 4.258], [3.333, 4.879, 9.227], [6.407, 3.871, 0.302], [5.874, 6.396, 1.456], [6.959, 2.835, 4.298], [7.143, 1.519, 1.473], [9.125, 7.576, 2.841], [8.567, 5.077, 2.454], [5.343, 1.505, 10.274], [9.844, 8.549, 5.059], [9.046, 6.297, 6.853], [3.675, 7.497, 2.204], [1.421, 3.631, 3.484], [10.567, 9.912, 7.669], [0.45, 9.002, 2.544], [8.261, 4.803, 8.815], [3.762, 4.924, 1.278], [9.955, 1.481, 6.778], [5.833, 9.629, 10.318], [3.478, 1.688, 3.628], [0.275, 0.552, 1.086], [6.833, 5.19, 6.25], [2.989, 1.815, 6.476], [1.348, 3.786, 0.921], [8.998, 10.05, 1.463], [6.869, 8.494, 2.327], [5.709, 4.874, 8.717], [3.132, 9.377, 0.74], [2.629, 1.639, 0.767], [9.72, 0.078, 4.077], [3.939, 4.26, 3.806], [8.928, 3.909, 6.28], [10.331, 5.295, 0.218], [7.226, 8.611, 5.211], [1.118, 0.911, 5.284], [6.681, 7.613, 7.748], [5.117, 10.479, 2.306], [0.47, 8.954, 0.095], [7.671, 0.716, 9.588], [6.594, 6.049, 3.91], [4.823, 7.333, 10.219], [1.695, 0.18, 9.036], [8.072, 9.748, 7.531], [1.354, 2.773, 9.118], [4.111, 4.056, 6.675]], "Si": [[8.104, 4.968, 7.238], [6.006, 2.397, 0.692], [10.595, 9.81, 1.29], [4.341, 5.012, 7.906], [6.101, 0.261, 9.571]], "Ti": [[9.322, 6.038, 9.751], [8.959, 0.516, 8.018], [1.205, 1.366, 10.27], [10.758, 7.087, 3.727], [3.074, 0.479, 5.19], [7.737, 6.669, 1.9]]}}, "structure_relaxed_by_dft": {"cubic_cell_side_angstrom": 10.779, "positions_angstrom": {"Hf": [[8.798, 1.679, 5.082], [5.035, 8.504, 8.517], [5.656, 1.358, 3.403], [8.993, 8.184, 7.181], [1.385, 4.794, 9.953], [7.967, 4.494, 4.336], [5.124, 5.413, 10.573], [0.278, 5.424, 6.529], [5.157, 8.636, 1.174], [1.875, 7.645, 1.226], [0.657, 9.749, 4.724], [8.323, 9.296, 3.661], [6.017, 7.043, 5.861], [10.532, 4.135, 2.269], [1.192, 1.69, 7.272], [2.982, 0.157, 1.873], [8.829, 1.165, 0.51], [2.841, 7.673, 6.221], [6.371, 10.361, 6.186], [4.661, 6.0, 3.091], [2.936, 3.348, 2.124], [2.725, 3.756, 5.329], [1.012, 8.601, 8.837]], "O": [[0.96, 3.514, 6.444], [10.077, 0.901, 9.694], [0.907, 7.392, 7.185], [9.466, 3.073, 3.793], [9.828, 2.63, 1.149], [8.064, 6.699, 0.142], [4.926, 2.614, 1.901], [2.978, 8.539, 8.294], [9.782, 7.577, 8.97], [4.926, 8.805, 6.434], [1.417, 7.761, 4.602], [10.179, 5.548, 4.557], [0.811, 6.226, 2.293], [2.402, 9.684, 5.989], [2.277, 10.241, 3.577], [2.171, 5.637, 5.836], [4.373, 6.591, 7.354], [1.737, 6.845, 10.221], [4.915, 0.5, 5.138], [7.586, 1.164, 6.678], [5.431, 10.679, 8.076], [4.271, 7.011, 4.778], [0.103, 5.158, 8.498], [7.235, 0.233, 4.207], [3.342, 4.891, 9.211], [6.448, 3.967, 0.329], [5.869, 6.475, 1.47], [6.905, 2.81, 4.227], [7.06, 1.536, 1.444], [9.102, 7.587, 2.831], [8.569, 5.074, 2.429], [5.314, 1.651, 10.216], [9.786, 8.45, 5.139], [9.038, 6.168, 6.79], [3.659, 7.548, 2.22], [1.444, 3.63, 3.488], [10.381, 9.742, 7.706], [0.458, 8.894, 2.584], [8.275, 4.639, 8.753], [3.748, 5.021, 1.267], [9.976, 1.464, 6.892], [5.783, 9.728, 10.271], [3.423, 1.662, 3.51], [0.811, 0.353, 1.225], [6.807, 5.145, 6.22], [2.996, 1.888, 6.361], [1.375, 3.826, 0.933], [9.141, 10.191, 1.508], [6.88, 8.59, 2.301], [5.741, 4.92, 8.739], [3.062, 9.339, 0.692], [2.751, 1.743, 0.655], [9.702, 0.029, 4.192], [3.955, 4.292, 3.784], [8.803, 3.734, 6.178], [10.294, 5.209, 0.2], [7.248, 8.62, 5.277], [1.08, 0.855, 5.369], [6.837, 7.575, 7.718], [4.949, 10.515, 2.202], [0.397, 8.858, 0.091], [7.621, 0.81, 9.541], [6.602, 6.084, 3.903], [4.848, 7.401, 10.211], [1.672, 0.233, 8.932], [7.894, 9.785, 7.641], [1.305, 2.792, 9.132], [4.167, 4.074, 6.669]], "Si": [[8.089, 4.831, 7.177], [5.971, 2.503, 0.678], [10.703, 9.782, 1.328], [4.38, 5.02, 7.91], [6.032, 0.383, 9.509]], "Ti": [[9.271, 5.911, 9.709], [9.003, 0.427, 8.063], [1.235, 1.346, 10.251], [10.733, 7.046, 3.716], [3.01, 0.476, 5.11], [7.731, 6.678, 1.883]]}}, "run_times": ["melt and quench on the learned potential PET-MAD-S 1.6 (with VASP's single points, to correct its pressure), 6 runs (99 to 102 atoms): 4,609 to 5,440 s each on 4 vCPUs (AMD EPYC, Intel Xeon).", "r²SCAN+rVV10 relaxation in VASP, 6 runs (99 to 102 atoms): 192 to 1,218 s each on 16 vCPUs (AMD EPYC, Intel Xeon).", "r²SCAN response to a field in VASP, 4 runs (99 to 102 atoms): 897 to 1,732 s each on 16 vCPUs (AMD EPYC, Intel Xeon).", "r²SCAN+rVV10 force constants in VASP, 4 runs (99 to 102 atoms): 402 to 1,192 s each on 16 vCPUs (AMD EPYC, Intel Xeon).", "r²SCAN+rVV10 elastic constants in VASP, 6 runs (99 to 102 atoms): 1,011 to 2,138 s each on 16 vCPUs (AMD EPYC, Intel Xeon).", "HSE06 levels in VASP, 4 runs (99 to 102 atoms): 97 to 236 s each on 16 vCPUs (AMD EPYC, Intel Xeon).", "r²SCAN optical spectrum in VASP, 4 runs (99 to 102 atoms): 357 to 959 s each on 16 vCPUs (AMD EPYC, Intel Xeon)."]}